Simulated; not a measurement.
{"material": "amorphous C₆₀H₂₃Si₉O₈ at 2.259 g/cm³", "nominal_atomic_percent": {"C": 60.0, "H": 23.0, "O": 8.0, "Si": 9.0}, "how_its_cells_were_made": "Learned potentials (NEPs) cooled 6 melts of about 122 atoms (starting temperature 4000 K) at 8.8 to 35 K/ps, at the stated density. Of several coolings of each, the amorphous one of lowest energy was annealed by the learned potential PET-MAD. The amorphous ones were 5 from NEP89. VASP, in r²SCAN+rVV10 without spin, then relaxed each glass's atoms at 0 K. Springs hindered gas molecules from forming while it was hot, and O from bonding to C or H. The density is an input. So fast a quench leaves far more dangling bonds than a real film has, and the composition may really crystallise or unmix.", "remarks": ["Some of these results are doubtful; see the notes after them."], "cell": "Number 1 of 5. One cell's values scatter about the glass's.", "atoms_in_the_cell": {"C": 72, "H": 28, "O": 9, "Si": 11}, "structure": {"method": "A learned potential's quench, last relaxed in r²SCAN+rVV10 by our DFT code.", "cubic_cell_side_angstrom": 9.964, "positions_angstrom": {"C": [[1.75, 4.66, 3.82], [0.93, 2.45, 2.87], [6.14, 9.53, 7.95], [6.88, 4.26, 1.1], [9.5, 1.88, 2.57], [5.88, 6.33, 9.36], [8.94, 2.36, 4.96], [8.6, 8.52, 6.7], [1.26, 2.17, 7.83], [0.66, 6.67, 2.36], [2.47, 7.71, 7.16], [4.01, 8.18, 3.43], [4.86, 6.27, 0.4], [3.2, 8.63, 8.1], [0.87, 8.49, 5.52], [9.69, 9.18, 8.91], [7.75, 7.82, 7.8], [1.83, 6.03, 1.62], [7.83, 0.76, 6.56], [1.82, 8.29, 0.37], [6.79, 6.92, 4.94], [0.94, 2.84, 0.42], [1.23, 4.48, 8.62], [1.75, 6.62, 7.6], [2.5, 6.79, 4.8], [9.37, 2.9, 0.34], [2.46, 7.12, 0.68], [6.34, 8.18, 7.92], [9.82, 4.87, 8.75], [8.15, 6.53, 8.33], [2.14, 5.41, 8.24], [8.7, 1.49, 3.78], [0.37, 6.57, 6.95], [5.09, 6.15, 1.84], [9.73, 4.47, 5.82], [0.57, 5.55, 5.82], [7.14, 3.68, 3.5], [8.52, 9.11, 8.07], [1.66, 5.66, 4.87], [8.16, 9.64, 5.84], [2.65, 5.0, 2.58], [7.73, 4.79, 9.96], [0.7, 9.46, 4.39], [9.4, 6.02, 8.05], [4.06, 7.62, 8.76], [7.5, 0.28, 7.96], [6.3, 5.3, 2.06], [3.7, 6.95, 9.91], [2.91, 3.66, 1.82], [4.89, 4.93, 3.95], [1.58, 3.08, 9.03], [1.02, 0.87, 7.61], [3.51, 6.95, 3.81], [0.92, 9.75, 8.58], [2.22, 9.24, 9.22], [9.39, 8.73, 0.32], [5.36, 7.21, 8.33], [6.89, 7.64, 3.81], [0.89, 3.57, 3.85], [9.87, 3.4, 4.9], [8.75, 2.78, 1.69], [2.27, 7.98, 5.7], [1.61, 2.9, 1.6], [8.1, 2.19, 6.21], [3.99, 5.73, 3.03], [8.21, 8.16, 3.35], [7.66, 3.44, 2.08], [6.0, 4.56, 3.29], [9.9, 7.9, 6.33], [7.26, 5.9, 9.27], [0.67, 8.99, 1.09], [8.97, 4.23, 9.65]], "H": [[9.04, 7.69, 0.35], [7.64, 1.5, 3.52], [0.9, 0.09, 0.96], [7.7, 6.77, 5.52], [9.67, 0.98, 1.96], [8.72, 2.53, 7.06], [4.36, 3.59, 9.41], [3.21, 5.19, 8.28], [3.39, 3.91, 0.88], [0.84, 0.62, 6.56], [1.33, 2.76, 6.92], [8.96, 7.45, 3.7], [1.39, 5.34, 0.89], [8.9, 4.46, 6.51], [2.77, 0.11, 9.67], [8.26, 8.22, 2.27], [6.83, 2.82, 4.06], [2.66, 3.03, 9.15], [7.6, 1.01, 8.76], [6.03, 3.69, 0.72], [7.18, 5.9, 2.35], [3.62, 3.09, 2.42], [9.79, 6.76, 1.66], [7.9, 4.22, 4.07], [8.54, 9.35, 0.65], [0.28, 6.04, 3.15], [2.96, 8.75, 5.39], [9.02, 2.09, 9.64]], "O": [[6.01, 9.22, 1.69], [6.27, 2.72, 8.2], [5.23, 1.26, 3.38], [5.3, 2.53, 5.68], [5.3, 1.56, 0.59], [4.49, 0.11, 5.83], [4.03, 1.41, 8.19], [2.92, 1.88, 4.82], [6.43, 4.69, 6.43]], "Si": [[5.0, 0.56, 1.85], [1.09, 8.45, 2.78], [5.5, 5.73, 5.56], [4.48, 1.42, 4.86], [1.88, 1.03, 3.86], [4.99, 2.31, 9.13], [3.08, 9.53, 2.63], [5.54, 7.89, 2.58], [8.86, 9.69, 4.22], [6.48, 3.08, 6.62], [4.43, 9.96, 7.46]]}}, "density": {"method": "It's an input.", "g_per_cm3": 2.26}, "pressure": {"method": "The static pressure at that density, in r²SCAN+rVV10 by our DFT code.", "known_error": "It was within 1.5 GPa of VASP's in 19 films. It depends on the quench, and isn't a prediction of a deposited film's stress.", "gpa": 3.8}, "thermal_conductivity": {"method": "Calculated by the harmonic theory of Allen and Feldman, in r²SCAN+rVV10 without spin, by our plane-wave PAW DFT code. That relaxed the cell's atoms again at its volume, to 0.003 eV/Å, and found its force constants by perturbation theory, at 500 eV and the k-point (¼, ¼, ¼). They were interpolated to 4×4×4 wavevectors. The long-ranged forces of the Born charges are left out in this cell, where the filled and empty levels at that k-point, which may be a defect's, lie within 0.5 eV, and the levels there are smeared by 0.05 eV. A mode's diffusivity sums its couplings to the others by the heat flux, and we gave that sum's delta function a Gaussian's standard deviation of 2.4 meV, which is four spacings of the lower half of the modes. The modes have Bose–Einstein statistics, and the structure is frozen at every temperature. Anharmonicity, the long free paths of sound waves, any electrons' heat and a film's interfaces are left out.", "known_error": "It failed its check, and can read far too low. For 17 films of silicon nitride, silicon and carbon at room temperature, it gave a median 0.7 of the measured value, and 0.4 to 1.0 for eight in ten. It told them apart no better than one constant does. Hydrogenated silicon came out at a third of the measured value, and a bulk diamond-like carbon at under a tenth. Three carbon films read 0.8 to 1.5 at room temperature, and 0.4 to 0.9 at 100 K.", "at_300_k_w_per_m_k": 1.02, "along_x_y_and_z_at_300_k_w_per_m_k": [1.01, 0.963, 1.1], "by_temperature_w_per_m_k": {"100 K": 0.359, "150 K": 0.575, "200 K": 0.757, "250 K": 0.904, "300 K": 1.02, "400 K": 1.19, "500 K": 1.3, "600 K": 1.37}}, "notes_on_the_results": {"remarks": ["1 of the 6 melts ended with crystallites or stacked layers, and is left out."]}, "run_times": ["r²SCAN+rVV10 relaxation, perturbation theory and Allen–Feldman sums in our DFT code (120 atoms): 533 s on 16 vCPUs (AMD EPYC)."]}